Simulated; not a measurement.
{"formula": "Tl2CdSnSe4", "space_group": "I-42m", "property": "relaxed structure and ground state", "method": {"name": "revPBE", "program": "dft", "in_general": "The crystal is relaxed with density functional theory in a plane-wave PAW code, using revPBE, a GGA functional, with spin. DFT starts from a learned potential's guess (PET-MAD or PET-OMat) where that lies near the starting structure, and from the starting structure too where the guess goes far. A few collinear magnetic orders are tried wherever a moment survives, and the relaxation keeps the starting symmetry unless such an order lowers it. All this is at 0 K, for perfectly ordered crystals, without zero-point energy, spin–orbit coupling, a Hubbard U or long-range dispersion forces.", "caveats": ["Spin–orbit coupling, which is left out, may narrow or close this gap. In our tests on 202 insulators with thallium, pooled over methods from PBE and r²SCAN to hybrids and G₀W₀, it took 0.15 eV off the gap in the median, and up to 1.0."]}, "values": {"volume_Å3_per_atom": 31.73, "density_g_per_cm3": 6.25, "formation_energy_eV_per_atom": -0.448, "band_gap_eV": 0.96, "least_direct_gap_eV": 0.96, "magnetic_order": "none"}, "structure": {"cell": {"a": 8.459, "c": 7.096}, "sites": [["Tl", "4c", 0, 0.5, 0], ["Cd", "2a", 0, 0, 0], ["Sn", "2b", 0, 0, 0.5], ["Se", "8i", 0.1668, 0.1668, 0.2674]], "relaxed_in": "revPBE", "starting_structure": "a calculated one, made by putting other elements into a structure from the Materials Project or the Crystallography Open Database and relaxing it with the learned potential PET-OMat", "before_relaxation": {"space_group": "I-42m", "cell": {"a": 8.253, "c": 7.038}, "sites": [["Tl", "4c", 0, 0.5, 0], ["Cd", "2a", 0, 0, 0], ["Sn", "2b", 0, 0, 0.5], ["Se", "8i", 0.1704, 0.1704, 0.2661]]}}, "notes_on_the_results": {"notes": ["Relaxed Tl₂CdSnSe₄: space group I-42m, 8 atoms in the primitive cell, 31.73 Å³ per atom, 6.25 g/cm³", "Neighbours: Tl has 2 Tl at 3.55 Å (180° apart). Cd has 4 Se at 2.75 Å [CdSe₄ tetrahedron, angles 93 to 118°]. Sn has 4 Se at 2.59 Å [SnSe₄ tetrahedron, angles 101 to 114°]. Se has 1 Sn at 2.59 Å and 1 Cd at 2.75 Å (Sn–Se–Cd 83°). The shortest Cd–Sn distance is 3.55 Å.", "The strongest bonds, judged by their lengths, form chains, and the shortest contact between those is Tl–Se at 3.56 Å.", "Formation energy: −0.448 eV per atom, from hcp Tl (space group P6_3/mmc), hcp Cd (space group P6_3/mmc), grey Sn (space group Fd-3m) and trigonal Se (space group P3_121).", "Magnetism: no moments survive from a start with parallel spins.", "Band gap (revPBE): 0.96 eV, direct, at the zone-boundary point k = (1, 0, 0). Spin–orbit coupling, which is left out, may narrow or close this gap. In our tests on 202 insulators with thallium, pooled over methods from PBE and r²SCAN to hybrids and G₀W₀, it took 0.15 eV off the gap in the median, and up to 1.0. Here k is in the reciprocal axes of the conventional cell."]}, "run_times": {"this_calculation": ["The learned potential PET-MAD, first guess at the structure, which DFT may not use (8 atoms): 13 s on 4 vCPUs (AMD EPYC).", "revPBE single point (8 atoms, 45 k-points, spin-polarised): 14 s on 4 vCPUs (AMD EPYC).", "revPBE relaxation, 2 runs (8 atoms): 15 s (45 k-points, 6 steps) and 79 s (192 k-points, 5 steps) on 4 vCPUs.", "revPBE single point with band energies, 2 runs (8 atoms, 5×5×5 k-mesh): 8 s (bands at 3 k-points) and 18 s (bands at 59 k-points) on 4 vCPUs (AMD EPYC).", "Together these used 9.8 vCPU-minutes."]}}